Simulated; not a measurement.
{"formula": "VCrMnRu", "space_group": "F-43m", "property": "plasma frequency and Fermi velocity", "method": {"name": "r²SCAN", "program": "The DFT code and BoltzTraP2 26.3.1", "known_error": "In our tests on 28 metals, its plasma frequencies missed the measured ones by 13% in the median and were mostly too high, most of all in the magnets Fe and FeSn, at 1.7 and 2.6 times the measured."}, "notes": ["BoltzTraP2 interpolated the bands from 145 irreducible k-points. The sums over the Fermi surface are at 300 K, without spin–orbit coupling. The plasma frequency is Drude's, unscreened. All electrons are taken to have one mean free path λ, which isn't calculated. Correlations that make electrons heavier are left out.", "These are the figures of the magnetic order that is given, and can change much with that order.", "The remaining notes are on the crystal's structure and ground state.", "r²SCAN puts the magnetic metals Cr, Fe and Co too low in energy beside many of their compounds, so one that has been made can seem unstable, most of all where that element is among its competing phases.", "r²SCAN can give a metal moments that are too large, or that the real one lacks, and can choose the wrong order."], "values": {"plasma_frequency_eV": 1.56, "rms_fermi_velocity_1e5_m_per_s": 2.58, "resistivity_times_mean_free_path_1e-16_ohm_m2": 58.5, "spin_polarisation_of_current_percent": 12}, "structure": {"cell": {"a": 5.996}, "sites": [["V", "4a", 0, 0, 0], ["Cr", "4c", 0.25, 0.25, 0.25], ["Mn", "4b", 0.5, 0.5, 0.5], ["Ru", "4d", 0.75, 0.75, 0.75]], "relaxed_in": "r²SCAN", "starting_structure": "a calculated one from the Alexandria database"}, "ground_state": {"method": "r²SCAN", "program": "dft", "energy_above_hull_meV_per_atom": 10, "magnetic_order": "ferrimagnetic"}, "notes_on_the_results": {"notes": ["The mean plasma frequency is 1.17 eV for the majority spin and 1.03 eV for the minority spin, which add in squares. In these sums the two spins have 0.14 and 0.04 states per eV and atom, with root-mean-square velocities of 2.20 and 3.57 × 10⁵ m/s. With one relaxation time, the current's spin polarisation is 12%, in favour of the majority spin."]}, "run_times": {"this_property": ["r²SCAN single point with band energies, 3 runs (4 atoms, 16×16×16 k-mesh, spin-polarised): from 51 s (bands at 56 k-points) to 66 s (bands at 320 k-points) on 4 vCPUs (Intel Xeon), summing to 2.8 min.", "BoltzTraP2, band interpolation and Boltzmann transport, 2 runs (4 atoms, 7 bands): 9 s (56 irreducible k-points) and 9 s (145 irreducible k-points) on 4 vCPUs (AMD EPYC).", "Together these used 12 vCPU-minutes."]}}